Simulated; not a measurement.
{"formula": "ThMgHg", "space_group": "P-62m", "property": "orbital make-up of the electronic states", "method": {"name": "r²SCAN, with Löwdin's projections of the states", "program": "our DFT code", "known_error": "In our tests on 61 crystals, our DFT code and VASP agreed within 0.05 eV on a centre and 1 point on a share nine times in ten, but another choice of orbitals often changes a share by 10 to 60% of itself, and typically moves a centre by 0.1 eV, or by 0.3 for an early metal's d and 0.7 for a metal's p."}, "notes": ["Our DFT code projects the states on free atoms' orbitals, made orthogonal by Löwdin's method, and our own script averages over energy, so counts and shares are approximate.", "A shell's centre is the mean energy of the middle 80% of its filled states, over all its element's atoms, and its marks are the means around their 10% and 90% points. Its count includes its share of the bonds, so a formally empty shell has one too.", "Energies are from the Fermi level, and states are counted down to −12 eV, or −17 for Th 6d and Hg 5d. A shell may have gaps between its marks, so its centre is a mean and needn't be a level. Weight in a distant band can pull a mark far out, and the centre too.", "Densities of states are of both spins, and are converged to about 5%, except beside narrow peaks and in dips. Those at the Fermi level are averaged over about 0.1 eV, so beside a steep edge they take in its tail.", "The rest of the states lies in shells that aren't named, such as most elements' outer s, or in no orbital, as between the atoms. Most metals' empty p shells aren't projected on, so their neighbours' counts and shares take in part of that weight.", "The d shell of Th is wide enough to take in part of the neighbours' states, so its weight in the filled states and at the Fermi level can be too high.", "The f shell of Th is empty in the free atom, so its count is mixed in from other states, and its weight in the filled states and at the Fermi level depends much on the projection.", "These states are calculated without spin–orbit coupling, which would split Hg 5d, Th 5f and Th 6d."], "values": {"filled_shells": {"Th 6d": {"electrons_per_atom": 3.5, "centre_eV": -1.84, "lower_mark_eV": -5.9, "upper_mark_eV": -0.4}, "Th 5f": {"electrons_per_atom": 0.4, "centre_eV": -1.28, "lower_mark_eV": -5.5, "upper_mark_eV": -0.3}, "Hg 5d": {"electrons_per_atom": 9.8, "centre_eV": -7.92, "lower_mark_eV": -8.2, "upper_mark_eV": -7.7}}, "states_at_the_fermi_level_per_eV_per_atom": 0.21, "mean_states_per_eV_per_atom_in_ranges_from_the_fermi_level": {"−1.5 to 0 eV": 0.73, "−0.3 to 0 eV": 0.33, "0 to 0.3 eV": 0.66, "0 to 1.5 eV": 1.25}, "shares_at_the_fermi_level_percent": {"Th 6d": 56, "Th 5f": 19, "Hg 5d": 2, "the rest": 24}, "states_at_the_fermi_level_per_eV_per_atom_of_its_element": {"Th 6d": 0.35, "Th 5f": 0.12, "Hg 5d": 0.012}}, "structure": {"cell": {"a": 7.552, "c": 4.691}, "sites": [["Th", "3f", 0.4242, 0, 0], ["Mg", "3g", 0.7599, 0, 0.5], ["Hg", "1a", 0, 0, 0], ["Hg", "2d", "1/3", "2/3", 0.5]], "relaxed_in": "r²SCAN", "starting_structure": "a calculated one from the Open Quantum Materials Database"}, "ground_state": {"method": "r²SCAN", "program": "our DFT code", "energy_above_hull_meV_per_atom": 0, "magnetic_order": "none"}, "notes_on_the_results": {"notes": ["Within 1.5 eV of the Fermi level the density of states, per eV and atom and averaged over about 0.1 eV, is highest (2.73) at +1.40 eV. Within 1.5 eV of the Fermi level it is lowest (0.18) at −0.05 eV."]}, "run_times": {"this_property": ["Our DFT code, r²SCAN single point with density of states (9 atoms, 288 k-points, 1,400-point k-mesh for the density of states): 36 s on 16 vCPUs (Intel Xeon)."]}}